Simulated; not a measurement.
{"material": "A free film of polar orthorhombic (Pca2₁) Hf0.5Zr0.5O2 with (110) faces, 6 layers of cations thick, at its crystal's own lattice, bare", "series": ["A free film of polar orthorhombic (Pca2₁) Hf0.5Zr0.5O2 with (110) faces, at its crystal's own lattice, bare. What changes is the thickness.", "A free film of a compound in the phase polar orthorhombic (Pca2₁) with (110) faces, 6 layers of cations thick, at its crystal's own lattice, bare. What changes is the compound.", "A free film of Hf0.5Zr0.5O2 with faces that come from the fluorite cube's {110}, 6 layers of cations thick, at its crystal's own lattice, bare. What changes is the phase and its face."], "method": "Plane-wave PAW DFT in VASP 6.6.1, with static nuclei and a 600 eV cutoff, on a neutral periodic film of Zr6Hf6O24 with 14 Å of vacuum and a dipole correction. It was cut from the crystal's r²SCAN+rVV10 structure (indexed on a cell of 5.249, 5.038 and 5.061 Å at 90.0°, 90.0° and 90.0°), with a face of 5.061 × 7.274 Å at 90.0°. Hf and Zr fill alternate planes, which cross the film. Energies are on a 2×1 k-mesh that is shifted off Γ. Levels are on a 2×2 one with Γ, which can miss a band's edge, and so are HSE06's energies, as differences from r²SCAN+rVV10's. One-shot HSE06 is HSE06's energy and levels on r²SCAN+rVV10's orbitals, without self-consistency. There is no vibrational energy, substrate or electrode. The learned potential PET-MAD, with an electrostatic term of ours, relaxed 237 arrangements of a face on 1 cut between the layers of cations, with the inside held, and then 10 whole films. It also relaxed 7 starts made from the forms that like films take at another thickness or strain, in a smaller cell or in a like compound, or from its own with Hf and Zr exchanged. With steps from PET-MAD, r²SCAN+rVV10 relaxed 1 structure. No larger cell was searched, and no other phase unless this film or a like one fell into it. Every atom was free, with no symmetry. The other functionals' values are single points on that structure and on its crystal's. By our own marks, a film keeps its phase if at most a twentieth of its middle layers' bonds break, as few are new, and as vectors they lie within 0.35 Å of the crystal's on average. A bond that moves by over 1.2 Å counts as broken.", "known_errors": ["r²SCAN+rVV10's bare surface energies, as means over Wulff shapes, against 17 measured on oxides, nearly all by calorimetry on powders: 28% off on average (our mark is 25%), and 7 are too large in size; the changes between them are 79% off (mark 50%), and 37 of 49 go the right way. This missed our marks. The measurements disagree too: monoclinic ZrO2 has 3.45 J/m² by its heat of solution (Radha et al., 2009), and 1.93 by that of adsorbing water (Drazin and Castro, 2015).", "r²SCAN+rVV10's shifts of the outer atoms, against 18 from diffraction on TiO2, Al2O3, MgO and ZnO: 64% off on average (our mark is 40%), and 12 are too large in size; 16 of 18 have the right sign. This missed our marks.", "The crystals' ionisation energies in HSE06, one-shot or self-consistent, against 9 from photoemission on oxides and GaN: 7% off on average (our mark is 10%), and 3 are too large in size; the changes between them are 71% off (mark 50%), and 24 of 27 go the right way. This missed our marks.", "A search with twice the effort, from another seed, found a lower form, by over 0.02 J/m², in 0 of 40 bare films that keep their phase. The largest gain was 0.00 J/m², or 0% of their mean surface energy.", "The records give the forms so found, but a film with no such start may have missed as much.", "In PBEsol, Quantum ESPRESSO's energies for each area differ from VASP's by 1.1% on average, in 82 of our bare films.", "On average over the 306 of our bare Hf0.5Zr0.5O2 films that had both, one-shot HSE06 differs from self-consistent HSE06 by 0.2% in the energy for each area, +0.05 eV (+0.6%) in the ionisation energy and +0.13 eV (+2.4%) in the gap."], "thickness_at_the_crystal's_density_nm": 1.09, "r²SCAN+rVV10_phase": "Of the 50 bonds that its middle has as cut, it has broken 0, and it has made 0 new. As vectors they lie 0.12 Å from the crystal's. The coordination there is 6.9. So it keeps its phase.", "energies": {"about": "The film's energy over that of its crystal, for the area of its two faces, so it's their mean.", "surface_energy_J_per_m2": {"r²SCAN+rVV10": 1.944, "r²SCAN": 1.706, "PBEsol": 1.574, "LDA": 1.767, "one-shot HSE06": 1.576, "HSE06": 1.573, "spread_as_percent_of_the_main_value": 19}, "the_compound's_usual_phase": "monoclinic (P2₁/c)", "the_film's_energy_over_that_phase's_crystal_meV_per_cation": {"r²SCAN+rVV10": 783.9, "r²SCAN": 708.5, "PBEsol": 658.6, "LDA": 720.6, "one-shot HSE06": 670.2, "HSE06": 669.6}, "its_own_crystal's_part_of_that_meV_per_cation": {"r²SCAN+rVV10": 39.3, "r²SCAN": 55.3, "PBEsol": 55.8, "LDA": 43.9, "one-shot HSE06": 66.7, "HSE06": 67.1}}, "r²SCAN+rVV10_stress": {"about": "The film's stress beyond its crystal's, as the mean of its two faces. It's positive where a face would shrink, and x is along the cell's first axis.", "surface_stress_N_per_m": {"xx": -2.68, "yy": 0.7, "xy": -0.01}}, "r²SCAN+rVV10_polarisation": {"cations'_mean_shift_against_the_anions_along_x_y_and_the_normal_A": {"in_the_crystal": [-0.289, 0.0, 0.0], "in_the_film's_middle": [-0.282, 0.0, 0.0]}, "about_that_shift": "The film's is the crystal's, plus the mean change in each middle cation's offset from the centre of the 8 anions that are its nearest in the unstrained crystal.", "that_shift_in_the_middle_along_the_crystal's_as_percent_of_it": 98}, "levels_eV": {"the_top's_vacuum_over_the_bottom's": {"r²SCAN+rVV10": 0.0, "r²SCAN": 0.0, "PBEsol": 0.0, "LDA": 0.0, "HSE06": -0.01}, "about_the_edges": "Against the vacuum beside each face. The film's own edges are its last filled and first empty levels, wherever in the film they lie. The crystal's edges are those of the bulk, placed by the mean potential at the middle layers' cations, so they leave out surface states and confinement.", "the_film's_own_edges": {"r²SCAN+rVV10": {"top": {"ionisation_energy": 5.87, "electron_affinity": 1.83}, "bottom": {"ionisation_energy": 5.88, "electron_affinity": 1.83}, "gap": 4.05}, "one-shot HSE06": {"top": {"ionisation_energy": 6.62, "electron_affinity": 1.38}, "bottom": {"ionisation_energy": 6.63, "electron_affinity": 1.38}, "gap": 5.24}, "HSE06": {"top": {"ionisation_energy": 6.55, "electron_affinity": 1.42}, "bottom": {"ionisation_energy": 6.56, "electron_affinity": 1.43}, "gap": 5.13}}, "the_crystal's_edges": {"r²SCAN+rVV10": {"top": {"ionisation_energy": 6.16, "electron_affinity": 1.58}, "bottom": {"ionisation_energy": 6.17, "electron_affinity": 1.59}, "gap": 4.58}, "one-shot HSE06": {"top": {"ionisation_energy": 6.91, "electron_affinity": 1.09}, "bottom": {"ionisation_energy": 6.92, "electron_affinity": 1.09}, "gap": 5.83}, "HSE06": {"top": {"ionisation_energy": 6.85, "electron_affinity": 1.12}, "bottom": {"ionisation_energy": 6.85, "electron_affinity": 1.12}, "gap": 5.73}}}, "r²SCAN+rVV10_structure": {"about": "Coordinations are Hoppe's effective ones, with their weighted bond lengths. An anion's charge is Bader's, with its hydrogens'. A face's anions are those down to 1.2 Å under its outer layer of cations.", "space_group_within_0.05_A": "P2_1", "its_cut_leaves_two_like_faces": true, "the_crystal": {"coordination": 6.8, "bond_A": 2.139, "bader_charge_e": 2.67, "anions": ["4 O on 3 cations at 2.11 Å, -1.33 e", "4 O on 4 cations at 2.18 Å, -1.34 e"]}, "layers_of_cations_from_the_top": {"coordination": [5.3, 6.6, 6.9, 6.8, 6.6, 5.3], "bond_A": [2.068, 2.131, 2.136, 2.136, 2.131, 2.068], "bader_charge_e": [2.59, 2.65, 2.67, 2.67, 2.65, 2.59]}, "spacings_between_them_A": [1.28, 2.256, 1.423, 2.256, 1.28], "their_changes_from_the_crystal's_percent": [-18.8, 9.6, -9.8, 9.6, -18.8], "each_face's_anions_and_any_foreign_ones_inside": {"top": ["1 O on 2 cations at 2.00 Å, -1.25 e", "4 O on 3 cations at 2.11 Å, -1.31 e"], "bottom": ["1 O on 2 cations at 2.00 Å, -1.25 e", "4 O on 3 cations at 2.11 Å, -1.31 e"]}, "cell_A": [[5.061, 0.0, 0.0], [0.0, 7.274, 0.0], [0.0, 0.0, 23.4]], "fractional_positions": {"O": "0.5122 0.0001 0.7009; 0.0742 0.6072 0.7003; 0.9943 0.9881 0.6938; 0.5866 0.4877 0.6783; 0.1081 0.2748 0.6460; 0.4972 0.7754 0.6112; 0.9940 0.7698 0.6068; 0.6037 0.1676 0.6068; 0.5011 0.4775 0.5475; 0.1088 0.0883 0.5474; 0.9991 0.4650 0.5442; 0.6137 0.9695 0.5096; 0.1134 0.7563 0.4903; 0.4992 0.2608 0.4557; 0.6086 0.6375 0.4525; 0.0011 0.2482 0.4524; 0.4942 0.9562 0.3931; 0.1037 0.5580 0.3930; 0.9974 0.9504 0.3888; 0.6082 0.4513 0.3539; 0.0858 0.2381 0.3215; 0.4942 0.7379 0.3061; 0.5737 0.1192 0.2996; 0.0120 0.7257 0.2991", "Zr": "0.7472 0.2215 0.6829; 0.2436 0.5312 0.6266; 0.7446 0.7148 0.5337; 0.2446 0.0108 0.4662; 0.7438 0.1949 0.3734; 0.2472 0.5042 0.3170", "Hf": "0.7628 0.7624 0.6801; 0.2515 0.0070 0.6270; 0.7527 0.2389 0.5270; 0.2528 0.4869 0.4729; 0.7514 0.7190 0.3729; 0.2630 0.9637 0.3199"}}, "run_times": ["a crystal's r²SCAN+rVV10 relaxation in VASP, with steps from PET-MAD, 2 runs (12 atoms): 219 to 255 s each on 16 vCPUs (AMD EPYC).", "a search of the faces with the learned potential PET-MAD, 2 runs (36 atoms): 133 to 165 s each on 16 vCPUs (Intel Xeon).", "a film's r²SCAN+rVV10 relaxation in VASP, with steps from PET-MAD (36 atoms): 492 s on 16 vCPUs (Intel Xeon).", "relaxations with the learned potential PET-MAD, 2 runs (36 atoms): 27 to 46 s each on 8 vCPUs (Intel Xeon).", "a film's single points in VASP, in r²SCAN+rVV10, r²SCAN, PBEsol and the LDA, with Bader's charges by critic2 (36 atoms): 340 s on 16 vCPUs (AMD EPYC).", "a film's one-shot HSE06 single point in VASP, after one in r²SCAN+rVV10 (36 atoms): 361 s on 16 vCPUs (Intel Xeon).", "a film's HSE06 single point in VASP, after one in r²SCAN+rVV10 (36 atoms): 3,892 s on 32 vCPUs (AMD EPYC).", "a crystal's single points in VASP, in r²SCAN+rVV10, r²SCAN, PBEsol and the LDA, with Bader's charges by critic2 (12 atoms): 133 s on 8 vCPUs (AMD EPYC).", "a crystal's one-shot HSE06 single point in VASP, after one in r²SCAN+rVV10, 3 runs (12 atoms): 177 to 210 s each on 8 vCPUs (AMD EPYC).", "a crystal's HSE06 single point in VASP, after one in r²SCAN+rVV10, 3 runs (12 atoms): 884 to 1,308 s each on 32 vCPUs (AMD EPYC).", "a crystal's single points in VASP, in r²SCAN+rVV10, r²SCAN, PBEsol and the LDA, with Bader's charges by critic2, 2 runs (12 atoms): 215 to 322 s each on 16 vCPUs (AMD EPYC)."]}